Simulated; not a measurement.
{"material": "Fm-3m Ni(100) on P4/nmm Ta₂Se(001)", "family": "joints between two conductors", "design": {"substrate": "Ta2Se", "film": "Ni", "fit": 1}, "method": "One abrupt interface between two stoichiometric slabs in vacuum, at 0 K, with the film strained to the substrate. Indices are on the axes of each space group's standard setting. Each crystal was relaxed beforehand in r²SCAN+rVV10 in VASP. The learned potential PET-MAD ranked its faces and endings, and with D3 chose the arrangement, and but for magnetic metals and some other magnets set the film's thinning and inner displacements and each slab's far face, which DFT holds as they are. r²SCAN+rVV10 in our DFT code (PAW, 480 eV, dipole correction) relaxed up to 6 Å on each side of the interface, and the same atoms of each slab alone, for up to three pairs of endings. The values are those of the pair with the highest work of separation less the cost of its two cuts, which is the potential's less what the bare slabs gain in DFT.", "check_against_measurements": {"summary": "The works were compared with published values for 30 pairs. The 6 pairs of solid elements, whose values rest on estimated surface energies, were 0.27 J/m² off (root mean square), but the 24 of a metal on a carbide, nitride or boride, mostly measured as liquid drops and then raised by 28% (the median by which the solid metals' calculated surface energies exceed their liquids' measured surface tensions), were 1.3 J/m² too high on average, and their differences hardly beat predicting none (1.15 against 1.26 J/m²). The work functions of 41 faces, nearly all of elements, were 0.31 eV off, and 0.11 eV too low on average. Works between other compounds, and the distance, are unchecked. About a fifth of the library was added after this comparison: most of its magnets, ordered alloys and semimetals, every crystal of over 24 atoms, and those with Pr, Nd or a noble gas.", "properties": {"work of separation": {"bar": "missed, with an error in a change of 1.18 J/m², against a bar of 0.45 and 1.44 for predicting no change", "least_change_taken_as_resolved": "1.45 J/m²"}, "contact potential": {"bar": "missed, with an error in a change of 0.41 eV, against a bar of 0.30 and 0.82 for predicting no change", "least_change_taken_as_resolved": "0.45 eV"}}}, "warnings": ["Nothing tests how far the two crystals would react in time, or whether this interface could be grown. Other faces, endings or oxygen contents can give very different values."], "substrate": {"formula": "Ta2Se", "space_group": "P4/nmm", "lattice_lengths_A": [3.366, 3.366, 9.98], "face": "(001)", "cells_in_the_ending": 1, "outer_planes_before_relaxing": "Se, Ta at 1.2 Å, Ta at 2.8 Å", "on_the_relaxed_bare_face": "each element's outermost atom lies at a depth of 0.0 Å for Se and 1.2 Å for Ta", "bare_work_function_eV": 3.74}, "film": {"formula": "Ni", "space_group": "Fm-3m", "lattice_lengths_A": [3.469, 3.469, 3.469], "face": "(100)", "cells_in_the_ending": 1, "outer_planes_before_relaxing": "Ni, Ni at 1.7 Å", "note": "The lattice lengths are the unstrained crystal's, and the bare levels the strained film's.", "bare_work_function_eV": 5.16}, "fit": "2 cells of Ni(100) on 1 of Ta₂Se(001), with [010] along [100], in 11.3 Å² and 26 atoms; the film is strained by −3.0% and −3.0% in the plane and +3.2% along its normal", "values": {"work_of_separation_J_per_m2": 1.62, "shortest_distance_across_A": 2.38, "contact_potential_eV": 1.42}, "standard_errors": {}, "definitions": {"work_of_separation_J_per_m2": "The energy to part the interface into two relaxed slabs, with the film still strained.", "shortest_distance_across_A": "The shortest distance between an atom of the substrate and one of the film.", "contact_potential_eV": "The film's work function less the substrate's, on the bare faces that join."}, "search": ["the learned potential PET-MAD, with D3's dispersion, relaxed 32 placings, and has a work of separation of 2.32 J/m² for this one", "Ta₂Se ends, before relaxing and in one cell of its face, in Se, Ta at 1.2 Å, Ta at 2.8 Å", "in the search, ferromagnetic Ni kept its bulk's structure throughout"], "other_endings": [], "bonding": "shortest distance across 2.38 Å (Ni–Se, the film's atom first); contacts within 1.17 times their covalent radii and 0.7 Å of both atoms' shortest: Ni–Se 35.3 per nm² at 2.38 Å", "structure": {"cell_A": [[3.366, 0.0, 0.0], [0.0, 3.366, 0.0], [0.0, 0.0, 43.2]], "symbols": "Se Ta Ta Ta Ta Se Se Ta Ta Ta Ta Se Ni Ni Ni Ni Ni Ni Ni Ni Ni Ni Ni Ni Ni Ni", "substrate_atoms": 12, "positions_from_the_learned_potential_A": [[3.36, 1.69, 6.86], [1.68, 3.36, 8.07], [0.0, 1.68, 9.67], [1.68, 0.0, 11.19], [0.0, 1.68, 12.82], [1.68, 0.0, 14.03], [0.0, 1.68, 16.81], [1.68, 0.0, 18.02], [0.0, 1.68, 19.65], [1.68, 0.0, 21.16], [3.37, 1.69, 22.82], [1.68, 0.01, 23.92], [1.69, 1.69, 36.34], [1.69, 0.01, 34.55], [1.69, 1.69, 32.76], [1.69, 0.01, 30.97], [1.69, 1.69, 29.18], [1.69, 0.01, 27.39], [1.69, 1.69, 25.59], [0.0, 0.01, 36.34], [0.0, 1.69, 34.55], [0.0, 0.01, 32.76], [0.0, 1.69, 30.97], [0.0, 0.01, 29.18], [0.0, 1.69, 27.39], [0.0, 0.01, 25.59]], "relaxed_positions_A": [[3.36, 1.69, 6.86], [1.68, 3.36, 8.07], [0.0, 1.68, 9.67], [1.68, 0.0, 11.19], [0.0, 1.68, 12.82], [1.68, 0.0, 14.03], [0.0, 1.68, 16.81], [1.68, 0.0, 18.02], [0.0, 1.68, 19.65], [1.68, 0.0, 21.16], [3.37, 1.69, 22.83], [1.68, 0.0, 23.94], [1.68, 1.69, 36.35], [1.68, 0.0, 34.56], [1.68, 1.69, 32.77], [1.68, 0.0, 30.98], [1.68, 1.69, 29.2], [1.68, 0.0, 27.43], [1.68, 1.69, 25.62], [0.0, 0.0, 36.35], [0.0, 1.69, 34.56], [0.0, 0.0, 32.77], [0.0, 1.69, 30.98], [0.0, 0.0, 29.2], [0.0, 1.69, 27.42], [0.0, 0.0, 25.62]], "largest_force_eV_per_A": 0.019}, "run_times": ["structure search with the learned potential PET-MAD and D3 (26 atoms): 60 s on 16 vCPUs (AMD EPYC).", "r²SCAN+rVV10 relaxation of a slab in our DFT code, 3 runs (12 to 26 atoms): 26 to 211 s each on 16 vCPUs (AMD EPYC, Intel Xeon).", "r²SCAN+rVV10 single point of a slab in our DFT code, 3 runs (12 to 26 atoms): 10 to 263 s each on 16 vCPUs (AMD EPYC, Intel Xeon)."]}